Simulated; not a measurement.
{"formula": "ScSi", "space_group": "Cmcm", "property": "relaxed structure and ground state", "method": {"name": "rVV10", "program": "VASP 6.6.1", "in_general": "The crystal is relaxed with density functional theory in VASP, a plane-wave PAW code, using rVV10, a nonlocal van der Waals functional, with spin. DFT starts from a learned potential's guess (PET-MAD or PET-OMat) where that lies near the starting structure, and from the starting structure too where the guess goes far. A few collinear magnetic orders are tried wherever a moment survives, and the relaxation keeps the starting symmetry unless such an order lowers it. All this is at 0 K, for perfectly ordered crystals, without zero-point energy, spin–orbit coupling or a Hubbard U. VASP gives the energies, forces and stresses, and our own optimiser moves the atoms and the cell, with the stress corrected for the finite cutoff."}, "values": {"volume_Å3_per_atom": 18.2, "density_g_per_cm3": 3.33, "formation_energy_eV_per_atom": -0.748, "band_gap_eV": 0.0, "magnetic_order": "none"}, "structure": {"cell": {"a": 4, "b": 9.907, "c": 3.674}, "sites": [["Sc", "4c", 0, 0.1386, 0.25], ["Si", "4c", 0, 0.4181, 0.25]], "relaxed_in": "rVV10", "starting_structure": "a calculated one from the Materials Project", "before_relaxation": {"space_group": "Cmcm", "cell": {"a": 3.994, "b": 9.907, "c": 3.667}, "sites": [["Sc", "4c", 0, 0.1392, 0.25], ["Si", "4c", 0, 0.4194, 0.25]]}}, "notes_on_the_results": {"notes": ["Relaxed ScSi: space group Cmcm, 4 atoms in the primitive cell, 18.20 Å³ per atom, 3.33 g/cm³", "Neighbours: Sc has 7 Si (5 at 2.77 and 2 at 2.96 Å) and 8 Sc (2 at 3.30, 4 at 3.50 and 2 at 3.67 Å). Si has 2 Si at 2.45 Å (97° apart) and 7 Sc (5 at 2.77 and 2 at 2.96 Å).", "Formation energy: −0.748 eV per atom, from hcp Sc (space group P6_3/mmc) and Si (space group Fd-3m).", "Magnetism: no moments. No lower state came from starting with parallel spins.", "Band gap (rVV10): none, so it is a metal. The density of states at the Fermi level, averaged over about 0.1 eV, is 0.54 per eV per atom."]}, "run_times": {"this_calculation": ["VASP, rVV10 single point, 3 runs (4 atoms, light settings): from 16 s (75 k-points, spin-polarised) to 36 s (336 k-points, spin-polarised) on 16 vCPUs, summing to 73 s.", "The learned potential PET-OMat, finite-difference Hessian to precondition DFT's relaxation, 2 runs (4 atoms): 7 to 10 s each on 4 vCPUs (AMD EPYC).", "VASP, rVV10 relaxation, 2 runs (4 atoms): 3.3 min (256 k-points, 4 steps) and 3.7 min (1,600 k-points, 3 steps) on 16 vCPUs.", "VASP, rVV10 single point with band energies (4 atoms, 560 k-points, bands at 256 k-points): 79 s on 16 vCPUs (AMD EPYC).", "Together these used 2.6 vCPU-hours."]}}